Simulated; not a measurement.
{"material": "amorphous B₅₆Al₁₈Mg₁₈Si₈ oxide", "family": "silicate glasses and oxynitrides", "design": {"base": "B", "second": "Al", "second_percent": 18, "third": "Si", "third_percent": 8, "fourth": "Mg", "fourth_percent": 18, "nitrogen": 0}, "nominal_atomic_percent": {"Al": 7.35, "B": 22.86, "Mg": 7.35, "O": 59.18, "Si": 3.27}, "method": "One cell of this glass, which learned potentials quenched from the melt and DFT then relaxed. One cell's values scatter about the glass's. Springs kept the hot anions from pairing. So fast a quench leaves more disorder than a real glass has, and the composition may really crystallise or unmix. VASP then calculated the cells in r²SCAN+rVV10 at one k-point, without spin. A learned potential proposes how the ions follow a strain or a field, and directions in which it slides are pinned. That can leave one cell's modulus a fifth too high. The moduli are Voigt's averages, an upper bound. Neighbours are counted within 1.32 times the cation's usual distance to its three nearest anions, and their means are over the cations. The mean bond length averages each kind of bond's median. The formation energy is from the elements' crystals and molecules, with no correction. The electrons' responses are plain r²SCAN's. The spectrum is of independent electrons on a finer mesh, with the empty bands raised by HSE06's shift. Tauc's line is fitted where α is 30,000 to 200,000 per cm, and no gap is given where it ends well below the cells' lowest transitions. The index is at 633 nm, from ε∞ in a finite field, with that spectrum's dispersion.", "check_against_measurements": {"summary": "Against measurements on dense films and bulk glasses of oxides and oxynitrides, this method's mean error, and its root-mean-square error in a change, were: density 1% low and 5% (45 cases); Young's modulus 18% low and 21% (29 cases); index 1% high and 3% (34 cases); dielectric constant κ 3% low and 37% (76 cases); Tauc gap 13% low and 23% (31 cases, and 1 with no value). Over amorphous materials of all sorts, they were 1% high and 2% for 50 bond lengths, and 1% high and 13% for 53 coordination numbers. No formation energy or thermal conductivity was compared.", "properties": {"density": {"bar": "met", "least_change_taken_as_resolved": "12%"}, "Young's modulus": {"bar": "missed, with an error in a change of 21% (23% among films), against a bar of 11% and 64% for predicting no change", "least_change_taken_as_resolved": "26%"}, "refractive index": {"bar": "missed, with an error in a change of 4.1% among films, against a bar of 3.5% and 19% for predicting no change", "least_change_taken_as_resolved": "7%"}, "dielectric constant κ": {"bar": "missed, with an error in a change of 37% (45% among films), against a bar of 15% and 90% for predicting no change", "least_change_taken_as_resolved": "57%"}, "Tauc gap": {"bar": "missed, with an error in a change of 23%, against a bar of 9% and 39% for predicting no change", "least_change_taken_as_resolved": "26%"}, "mean bond length": {"bar": "missed, with an error in a change of 2.7% among films, against a bar of 2% and 22% for predicting no change", "least_change_taken_as_resolved": "4%"}, "mean coordination number": {"bar": "missed, with an error in a change of 13% (15% among films), against a bar of 10% and 69% for predicting no change", "least_change_taken_as_resolved": "17%"}}}, "atoms_in_the_cell": {"Al": 7, "B": 23, "Mg": 7, "O": 60, "Si": 4}, "density_g_per_cm3": 2.334, "youngs_modulus_gpa": 57.076, "mean_coordination": 3.805, "mean_bond_length_angstrom": 1.644, "formation_energy_ev_per_atom": -2.755, "static_dielectric_constant": 5.43, "refractive_index": 1.536, "tauc_gap_ev": 6.848, "bulk_modulus_gpa": 43.092, "shear_modulus_gpa": 22.308, "electronic_dielectric_constant": 2.331, "hse06_gap_between_levels_at_gamma_ev": 5.863, "failures": [], "structure_from_the_learned_potential": {"cubic_cell_side_angstrom": 10.622, "positions_angstrom": {"Al": [[0.847, 1.143, 6.975], [4.272, 1.731, 0.993], [2.483, 8.003, 0.263], [8.827, 4.412, 1.833], [5.284, 3.465, 8.829], [4.412, 5.552, 4.796], [2.322, 4.114, 6.284]], "B": [[4.283, 0.033, 4.893], [2.426, 4.998, 3.542], [4.424, 8.297, 5.304], [2.928, 0.909, 3.216], [10.34, 1.873, 1.929], [7.35, 9.253, 6.951], [2.816, 7.103, 6.751], [6.712, 7.193, 5.439], [4.849, 6.754, 0.481], [9.48, 2.857, 8.37], [6.62, 0.101, 0.447], [0.515, 0.625, 4.139], [3.12, 3.746, 9.95], [2.336, 10.262, 8.831], [6.9, 8.226, 0.997], [0.211, 4.249, 7.052], [9.872, 7.399, 6.424], [8.763, 8.126, 8.82], [6.972, 0.92, 5.897], [7.432, 2.189, 9.914], [8.569, 6.626, 0.279], [2.454, 7.468, 3.147], [6.133, 5.068, 6.829]], "Mg": [[5.172, 2.831, 4.152], [0.704, 8.327, 8.812], [8.251, 5.63, 7.995], [2.309, 5.813, 9.13], [0.786, 5.294, 0.886], [0.06, 3.619, 3.846], [9.207, 10.322, 0.142]], "O": [[9.408, 5.616, 0.669], [2.0, 7.245, 7.785], [1.659, 7.909, 4.151], [5.394, 0.405, 0.751], [3.82, 7.02, 10.269], [4.231, 0.288, 6.207], [3.717, 2.56, 10.195], [0.086, 1.769, 3.281], [1.306, 4.599, 7.754], [7.336, 0.064, 6.787], [3.446, 0.407, 8.657], [4.578, 9.376, 4.492], [2.18, 9.392, 9.87], [5.619, 7.854, 0.858], [5.229, 4.508, 6.009], [4.216, 1.033, 3.928], [8.484, 2.81, 9.288], [3.479, 8.222, 6.256], [2.06, 4.317, 10.511], [6.275, 2.797, 10.098], [7.196, 4.17, 1.627], [9.566, 4.118, 7.668], [9.155, 4.908, 3.513], [4.946, 2.962, 2.078], [9.61, 8.919, 9.566], [7.018, 8.551, 5.86], [1.325, 4.82, 2.848], [10.368, 1.928, 8.084], [7.587, 0.87, 10.374], [0.119, 0.906, 5.472], [2.894, 1.178, 1.924], [9.85, 7.479, 3.429], [1.169, 6.952, 10.399], [3.017, 4.113, 4.484], [10.552, 10.009, 3.623], [7.671, 8.788, 8.164], [5.068, 2.24, 7.618], [6.498, 4.564, 8.046], [7.303, 9.543, 0.834], [3.157, 6.219, 3.472], [1.989, 0.525, 4.086], [1.315, 10.322, 7.915], [5.472, 4.822, 3.545], [0.534, 3.922, 5.748], [5.23, 7.176, 5.06], [5.047, 5.485, 0.945], [9.637, 7.327, 7.771], [3.801, 4.454, 8.922], [6.666, 1.775, 5.051], [7.435, 6.823, 4.284], [10.063, 3.236, 1.655], [9.547, 6.255, 5.73], [7.915, 7.33, 1.245], [10.382, 8.492, 5.819], [2.476, 2.231, 6.852], [8.264, 6.875, 9.572], [6.872, 6.229, 6.555], [3.071, 5.861, 6.16], [2.625, 8.051, 1.983], [10.217, 0.898, 1.08]], "Si": [[3.805, 1.337, 7.371], [8.955, 6.361, 4.182], [0.159, 8.57, 4.206], [5.679, 4.415, 1.994]]}}, "structure_relaxed_by_dft": {"cubic_cell_side_angstrom": 10.612, "positions_angstrom": {"Al": [[0.844, 1.138, 6.975], [4.254, 1.732, 1.001], [2.473, 7.99, 0.259], [8.826, 4.39, 1.826], [5.287, 3.469, 8.817], [4.405, 5.553, 4.79], [2.326, 4.102, 6.277]], "B": [[4.277, 0.04, 4.878], [2.424, 4.984, 3.532], [4.413, 8.295, 5.288], [2.92, 0.908, 3.216], [10.369, 1.856, 1.905], [7.333, 9.257, 6.944], [2.798, 7.102, 6.739], [6.703, 7.203, 5.428], [4.841, 6.742, 0.472], [9.481, 2.87, 8.375], [6.608, 0.111, 0.474], [0.518, 0.618, 4.14], [3.109, 3.737, 9.932], [2.336, 10.247, 8.824], [6.885, 8.218, 1.008], [0.211, 4.261, 7.041], [9.873, 7.382, 6.424], [8.745, 8.118, 8.822], [6.961, 0.956, 5.909], [7.431, 2.204, 9.924], [8.555, 6.616, 0.284], [2.462, 7.455, 3.139], [6.13, 5.07, 6.821]], "Mg": [[5.172, 2.842, 4.156], [0.694, 8.326, 8.812], [8.238, 5.639, 7.987], [2.305, 5.808, 9.117], [0.779, 5.286, 0.883], [0.056, 3.608, 3.851], [9.19, 10.31, 0.161]], "O": [[9.398, 5.605, 0.671], [1.985, 7.243, 7.778], [1.67, 7.899, 4.144], [5.375, 0.41, 0.762], [3.803, 6.996, 10.254], [4.248, 0.288, 6.196], [3.711, 2.554, 10.186], [0.115, 1.763, 3.266], [1.311, 4.596, 7.746], [7.313, 0.084, 6.786], [3.456, 0.391, 8.64], [4.557, 9.373, 4.467], [2.181, 9.381, 9.866], [5.606, 7.847, 0.85], [5.221, 4.507, 6.002], [4.212, 1.056, 3.93], [8.487, 2.817, 9.296], [3.46, 8.219, 6.236], [2.05, 4.316, 10.492], [6.271, 2.812, 10.091], [7.195, 4.141, 1.632], [9.557, 4.131, 7.668], [9.14, 4.887, 3.509], [4.929, 2.962, 2.078], [9.593, 8.906, 9.578], [6.99, 8.563, 5.85], [1.313, 4.82, 2.844], [10.367, 1.941, 8.073], [7.586, 0.889, 10.407], [0.119, 0.923, 5.467], [2.876, 1.179, 1.924], [9.86, 7.45, 3.423], [1.157, 6.941, 10.384], [3.018, 4.098, 4.475], [10.541, 9.991, 3.62], [7.666, 8.788, 8.153], [5.082, 2.23, 7.619], [6.5, 4.563, 8.039], [7.292, 9.538, 0.859], [3.158, 6.204, 3.464], [1.998, 0.495, 4.095], [1.31, 10.308, 7.907], [5.468, 4.823, 3.543], [0.539, 3.926, 5.737], [5.218, 7.172, 5.051], [5.056, 5.474, 0.935], [9.627, 7.314, 7.772], [3.794, 4.445, 8.894], [6.662, 1.816, 5.063], [7.435, 6.828, 4.276], [10.059, 3.218, 1.636], [9.541, 6.237, 5.726], [7.903, 7.32, 1.252], [10.385, 8.474, 5.816], [2.48, 2.222, 6.849], [8.236, 6.866, 9.569], [6.865, 6.238, 6.548], [3.057, 5.856, 6.144], [2.639, 8.035, 1.974], [10.271, 0.88, 1.049]], "Si": [[3.816, 1.33, 7.363], [8.948, 6.344, 4.178], [0.167, 8.552, 4.203], [5.677, 4.408, 1.991]]}}, "run_times": ["melt and quench on the learned potential PET-MAD-S 1.6, 6 runs (98 to 101 atoms): 3,322 to 4,966 s each on 4 vCPUs (AMD EPYC, Intel Xeon).", "r²SCAN+rVV10 relaxation in VASP, 6 runs (98 to 101 atoms): 167 to 423 s each on 16 vCPUs (AMD EPYC, Intel Xeon).", "r²SCAN response to a field in VASP, 4 runs (98 to 101 atoms): 586 to 1,064 s each on 16 vCPUs (AMD EPYC, Intel Xeon).", "r²SCAN+rVV10 force constants in VASP, 4 runs (98 to 101 atoms): 297 to 602 s each on 16 vCPUs (AMD EPYC, Intel Xeon).", "r²SCAN+rVV10 elastic constants in VASP, 6 runs (98 to 101 atoms): 520 to 1,074 s each on 16 vCPUs (AMD EPYC, Intel Xeon).", "HSE06 levels in VASP, 4 runs (98 to 101 atoms): 86 to 131 s each on 16 vCPUs (AMD EPYC).", "r²SCAN optical spectrum in VASP, 4 runs (98 to 101 atoms): 293 to 522 s each on 16 vCPUs (AMD EPYC, Intel Xeon).", "r²SCAN response to a field in VASP (again, by damped steps, as the Born charges had missed their sum rule) (98 atoms): 978 s on 16 vCPUs (Intel Xeon)."]}